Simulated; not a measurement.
{"formula": "UPtGa5", "space_group": "P4/mmm", "property": "orbital make-up of the electronic states", "method": {"name": "r²SCAN, with Löwdin's projections of the states", "program": "our DFT code", "known_error": "In our tests on 61 crystals, our DFT code and VASP agreed within 0.05 eV on a centre and 1 point on a share nine times in ten, but another choice of orbitals often changes a share by 10 to 60% of itself, and typically moves a centre by 0.1 eV, or by 0.3 for an early metal's d and 0.7 for a metal's p."}, "notes": ["Our DFT code projects the states on free atoms' orbitals, made orthogonal by Löwdin's method, and our own script averages over energy, so counts and shares are approximate.", "A shell's centre is the mean energy of the middle 80% of its filled states, over all its element's atoms, and its marks are the means around their 10% and 90% points. Its count includes its share of the bonds, so a formally empty shell has one too.", "Energies are from the Fermi level, and states are counted down to −12 eV, or −17 for U 6d, Ga 4s and Ga 4p. A shell may have gaps between its marks, so its centre is a mean and needn't be a level. Weight in a distant band can pull a mark far out, and the centre too.", "In reality the 5f states of U are much changed by spin–orbit coupling and by correlation, which are left out, so their figures are only a rough guide.", "Densities of states are of both spins, and are converged to about 5%, except beside narrow peaks and in dips. Those at the Fermi level are averaged over about 0.1 eV, so beside a steep edge they take in its tail.", "The rest of the states lies in shells that aren't named, such as most elements' outer s, or in no orbital, as between the atoms. Most metals' empty p shells aren't projected on, so their neighbours' counts and shares take in part of that weight.", "The d shell of U is wide enough to take in part of the neighbours' states, so its weight in the filled states and at the Fermi level can be too high.", "These states are calculated without spin–orbit coupling, which would split Pt 5d.", "The remaining notes are on the crystal's structure and ground state.", "A partly filled 5f shell has several states in r²SCAN, and a calculation can end in one that is up to 0.1 eV per atom above the lowest, with another gap and another ranking of the magnetic orders. In our tests, r²SCAN's volumes for metals with moments on uranium ran from 4% too small to 7% too large.", "DFT can miss strong correlation in the 5f bands of uranium, so the real states at the Fermi level may be quite different.", "r²SCAN can give a metal moments that are too large, or that the real one lacks, and can choose the wrong order."], "caution": "The crystal's structure or ground state is in some doubt; see the notes after the results.", "structure": {"cell": {"a": 4.327, "c": 6.873}, "sites": [["U", "1a", 0, 0, 0], ["Pt", "1b", 0, 0, 0.5], ["Ga", "1c", 0.5, 0.5, 0], ["Ga", "4i", 0, 0.5, 0.297]], "relaxed_in": "r²SCAN", "starting_structure": "a calculated one from the Materials Project"}, "values": {"filled_shells": {"U 6d": {"electrons_per_atom": 3.1, "centre_eV": -3.64, "lower_mark_eV": -7.7, "upper_mark_eV": -1.0}, "U 5f": {"electrons_per_atom": 3.0, "centre_eV": -0.92, "lower_mark_eV": -2.3, "upper_mark_eV": -0.2}, "Pt 5d": {"electrons_per_atom": 8.8, "centre_eV": -4.61, "lower_mark_eV": -6.6, "upper_mark_eV": -2.7}, "Ga 4s": {"electrons_per_atom": 1.0, "centre_eV": -6.6, "lower_mark_eV": -9.6, "upper_mark_eV": -2.6}, "Ga 4p": {"electrons_per_atom": 1.9, "centre_eV": -3.72, "lower_mark_eV": -8.3, "upper_mark_eV": -0.9}}, "states_at_the_fermi_level_per_eV_per_atom": 0.41, "mean_states_per_eV_per_atom_in_ranges_from_the_fermi_level": {"−1.5 to 0 eV": 0.51, "−0.3 to 0 eV": 0.39, "0 to 0.3 eV": 0.4, "0 to 1.5 eV": 0.77}, "shares_at_the_fermi_level_percent": {"U 5f": 47, "Ga 4p": 28, "U 6d": 11, "Pt 5d": 7, "Ga 4s": 5, "the rest": 2}, "states_at_the_fermi_level_per_eV_per_atom_of_its_element": {"U 6d": 0.33, "U 5f": 1.34, "Pt 5d": 0.19, "Ga 4s": 0.03, "Ga 4p": 0.16}}, "ground_state": {"method": "r²SCAN", "program": "our DFT code", "energy_above_hull_meV_per_atom": 0, "magnetic_order": "antiferromagnetic"}, "notes_on_the_results": {"notes": ["Within 1.5 eV of the Fermi level the density of states, per eV and atom and averaged over about 0.1 eV, is highest (1.46) at +1.10 eV. Within 1.5 eV of the Fermi level it is lowest (0.32) at −0.55 eV.", "The remaining notes are on the crystal's structure and ground state.", "The ground state's moments on uranium are the spins alone, without the orbital moments that spin–orbit coupling brings. The real moments on uranium, and their order, may be quite different, and in many such metals they vanish."]}, "run_times": {"this_property": ["Our DFT code, r²SCAN single point with density of states (14 atoms, 7×7×7 k-mesh, 12×12×12 k-mesh for the density of states, spin-polarised): 86 s on 16 vCPUs (AMD EPYC)."]}}